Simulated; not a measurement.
{"formula": "FrLiCdSe2", "space_group": "I-4m2", "property": "refractive index and optical absorption", "method": {"name": "r²SCAN+rVV10 by independent particles, moved to HSE06's gap, without excitons, local fields, phonons or spin–orbit coupling", "program": "dft", "known_error": "In our tests on 54 crystals with direct gaps over 1.2 eV, it missed the refractive index measured below the gap by 3% on average, while Abbe numbers were about a quarter too high, and absorption near the edge was often only half the measured."}, "notes": ["The onsets share the error of HSE06's gap. In our tests on 150 semiconductors to which it gave 1 to 4 eV, HSE06 missed the measured gap by 0.3 eV on average, and was up to about 1 eV too narrow in ionic ones.", "The remaining notes are on the crystal's structure and ground state.", "Nearly all the compounds of Fr from which the hull is built are copies of like elements' compounds, so a missing competing phase is likelier than usual.", "The gap in r²SCAN+rVV10 is typically 20 to 30% too narrow, by our tests.", "With spin–orbit coupling a gap in r²SCAN+rVV10 is usually too narrow, so it needn't be nearer the real one than the gap without."], "caution": "Some of these results are doubtful; see the notes after them.", "structure": {"cell": {"a": 4.395, "c": 14.835}, "sites": [["Fr", "2a", 0, 0, 0], ["Li", "2c", 0, 0.5, 0.25], ["Cd", "2d", 0, 0.5, 0.75], ["Se", "4e", 0, 0, 0.3512]], "relaxed_in": "r²SCAN+rVV10", "starting_structure": "a guess, made by putting other elements into another crystal's structure, with its cell estimated from like compounds, by learned potentials and a fit to DFT's volumes"}, "values": {"refractive_index_at_long_wavelengths": 2.23, "electronic_permittivity": 4.99, "refractive_index_at_589_nm": 2.38, "refractive_index_at_589_nm_by_polarisation": {"across c": 2.4, "along c": 2.35}, "birefringence_at_long_wavelengths": 0.036, "birefringence_at_589_nm": 0.041, "abbe_number": null, "onset_of_direct_absorption_at_1_per_μm_eV": 2.53, "onset_above_band_gap_eV": 0.06, "onset_of_direct_absorption_at_10_per_μm_eV": 3.64, "direct_absorption_at_589_nm_per_μm": 0, "efficiency_of_an_ideal_solar_cell_0.5_μm_thick_by_direct_absorption_percent": 11.8}, "ground_state": {"method": "r²SCAN+rVV10", "program": "dft", "energy_above_hull_meV_per_atom": 0, "magnetic_order": "none"}, "notes_on_the_results": {"notes": ["Every transition is moved up by 0.41 eV, which makes the least direct gap 2.46 eV, as in HSE06. That is also its band gap.", "The transition across r²SCAN+rVV10's least direct gap, at Γ, is allowed: its Kane energy 2|p|²/m is 2.75 eV, as a mean over polarisations (0.00 across c and 8.3 along c). Another strong transition lies only 0.06 eV higher, and isn't counted.", "The polarisations' onsets lie close together: their spread, from where one reaches 1 per μm to where all do, is 0.06 eV.", "Up to 9 eV, the mean ε₂, smoothed by 0.1 eV, has peaks of 7.3 at 6.4 eV and 7.9 at 7.4 eV.", "The mean index rises by 0.2042 from 656 to 486 nm, for an Abbe number of 6.8, which doesn't count, since the crystal absorbs at or near those wavelengths.", "Sunlight (AM1.5G) offers 6.7 mA/cm² above the band gap of 2.46 eV, of which a film 500 nm thick on a mirror, with no reflection at its front, absorbs 5.9. With only the radiative loss of a perfect absorber with that gap, a film's efficiency would be 11.8%.", "Spin–orbit coupling, which is left out, narrows the least direct gap by 0.16 eV, and may move the onsets by as much."]}, "run_times": {"this_property": ["HSE06 single point with band energies (5 atoms, 64 k-points, bands at 1 k-point): 18 s on 16 vCPUs (Intel Xeon).", "r²SCAN+rVV10 single point with independent-particle optics, 2 runs (5 atoms, 147 k-points): 17 s (1 k-point for the optics, 10 empty bands) and 75 s (27 empty bands, k·p interpolation between the k-points) on 4 vCPUs (Intel Xeon).", "Together these used 11 vCPU-minutes."]}}